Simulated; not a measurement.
{"series": "Oxygen vacancies in amorphous In–Mg–Zn oxide (In:Mg:Zn = 3:1:2)", "what_changes": "the site, named by the metals about the O that was taken out", "about": "These values are gathered from the members' own records, and the series may have further members that aren't given here. A pair of members is compared in the methods that have both. The methods disagree on it if two put it in opposite orders, each by more than any stated margin, and it's otherwise too close to tell if one is within that margin. Signs are counted likewise. A percentage is null where the mean size is within the margin. Agreement between methods doesn't show that they're right.", "quantities": [{"quantity": "the level (+2/0) from the conduction edge, in eV", "methods_and_checks": ["Plane-wave PAW DFT, in periodic amorphous cells of 52 to 72 metal atoms that a learned potential quenched and r²SCAN relaxed. r²SCAN found the structures, and the hybrids are single points there. DD-PBE0 has 1/ε∞ of exact exchange, and HISS is a double range-separated hybrid. \"HSE06, relaxed\" is no single point, but has each structure converged again in HSE06. At each charge DFT relaxed starting structures about the site, and for a full shell that stayed there a learned potential proposed more. The lowest form at the site was taken, which needn't be the lowest in the cell. Where hops were searched, it then settled, step by step, into any lower minimum that it reaches with its electrons kept, either over less than 0.2 eV or, if that minimum is no hop away, by a way no higher than its lowest hop. Values are for the settled form unless they say otherwise. A vacancy lies at that O site of the perfect film which is left over when all O are matched to those by the least movement, so it can move while trapped electrons stay on some of the same metals. An ionised one often settles at another site, and its main level then includes that move. Annealing, which wasn't done, would let an ionised one find lower sites and the glass close up further about it, and so raise its levels. Where no other start held two electrons, some moved metals or an O by 1 to 3 Å to make room for them, and how fast such a form arises is unknown. A formation energy has the Fermi level at the conduction edge, counts O from ½O₂ and H from ½H₂ at rest, and has Kumagai and Oba's correction for a charge's images. A level (q/q′) is the Fermi level at which those charges tie. Levels are counted from the same method's conduction edge in the perfect cell, with its atoms at rest, so a negative one is in the gap and a positive one in the band. A site that has no such form, as one that traps nothing, has no value. A random sample of defects was repeated, across some tens of amorphous oxides of In or Sn with various other cations. From each method's conduction edge, 136 levels lay on average 0.53 eV higher in r²SCAN than in the RPA with G₀W₀'s edge, and 0.38 higher in HSE06 (20 and 14% of G₀W₀'s gap). DD-PBE0's and HISS's differed from the RPA's by 2 and 4% of it (root mean squares), though their gaps are 19 and 23% wider. None of those was a one-electron level, or that of a hydroxyl's own search. Shallow forms may ionise in a larger cell. Nothing that this method gives for defects in this film has been checked against measurements. Against six measured amorphous oxides with Sn or Mg, HSE06's gaps were on average 31% too narrow, and HISS's and DD-PBE0's 12 and 15% off (root mean squares). What follows is of the same method in oxides of In, Ga and Zn alone. We found no measured thermodynamic level or formation energy of this defect in an amorphous film, so those and their trends with composition are unchecked. In crystalline ZnO, each method makes the vacancy deep, with no stable +1 charge, as is observed. Its filled level's depth there was 32% (1.0 eV) less than its absorption peak's energy in HSE06, which misses our bar of 0.8 eV, and 9 to 11% less in DD-PBE0 and HISS. With no bar set, 53 neutral vacancies' filled levels in amorphous InGaZnO₄ were compared with the mean optical depths of states in two sorts of transistor, which were put down to vacancies only by comparison with DFT. On average HSE06's were 17 and 31% too shallow, DD-PBE0's 36 and 13% too deep, and HISS's within 15%. HSE06's gap of amorphous InGaZnO₄ is 21% under measured ones, and DD-PBE0's and HISS's are 8 to 9% over."], "members": [{"member": "cell 1, site 150 (InMgZn2)", "r²SCAN": 0.58, "DD-PBE0": 0.03, "HISS": 0.08, "HSE06, relaxed": 0.34}, {"member": "cell 1, site 90 (In2MgZn)", "r²SCAN": 0.5, "HSE06": 0.26, "DD-PBE0": -0.1, "HISS": -0.17, "HSE06, relaxed": 0.23}, {"member": "cell 2, site 137 (In3Zn)", "r²SCAN": 0.7, "HSE06": 0.55, "DD-PBE0": 0.21, "HISS": 0.36, "HSE06, relaxed": 0.53}, {"member": "cell 2, site 157 (In3Mg)", "note": "It traps nothing in r²SCAN."}, {"member": "cell 3, site 73 (In3Zn)", "r²SCAN": -0.06, "HSE06": -0.23, "DD-PBE0": -0.58, "HISS": -0.52, "HSE06, relaxed": -0.26}, {"member": "cell 3, site 80 (In3Zn)", "note": "Its trapped form is shallow in r²SCAN.", "r²SCAN": 0.16, "HSE06": 0.02, "DD-PBE0": -0.31, "HISS": -0.21, "HSE06, relaxed": -0.01}, {"member": "cell 4, site 116 (InZn4)", "note": "Its defect led to a lower form of the cell.", "DD-PBE0": -0.01}, {"member": "cell 4, site 130 (In3Mg)", "note": "Its defect led to a lower form of the cell. Its trapped form is shallow in r²SCAN.", "r²SCAN": 0.84, "HSE06": 0.67, "DD-PBE0": 0.34, "HISS": 0.49, "HSE06, relaxed": 0.61}, {"member": "cell 5, site 115 (In2Zn2)", "r²SCAN": 0.82, "HSE06": 0.68, "DD-PBE0": 0.34, "HISS": 0.43, "HSE06, relaxed": 0.64}, {"member": "cell 5, site 95 (In2MgZn)", "r²SCAN": 0.53, "HSE06": 0.34, "DD-PBE0": -0.01, "HISS": 0.03, "HSE06, relaxed": 0.31}, {"member": "cell 6, site 120 (In3Zn)", "r²SCAN": 0.77, "HSE06": 0.64, "HISS": 0.43, "HSE06, relaxed": 0.6}, {"member": "cell 6, site 144 (InMg2Zn)", "r²SCAN": 0.66, "HSE06": 0.45, "DD-PBE0": 0.1, "HISS": 0.2, "HSE06, relaxed": 0.43}]}, {"quantity": "the level (+2/0) from the conduction edge once each charge has made the most downhill of its lowest few hops, if any, in eV", "methods_and_checks": ["Plane-wave PAW DFT, in periodic amorphous cells of 52 to 72 metal atoms that a learned potential quenched and r²SCAN relaxed. r²SCAN found the structures, and the hybrids are single points there. DD-PBE0 has 1/ε∞ of exact exchange, and HISS is a double range-separated hybrid. \"HSE06, relaxed\" is no single point, but has each structure converged again in HSE06. At each charge DFT relaxed starting structures about the site, and for a full shell that stayed there a learned potential proposed more. The lowest form at the site was taken, which needn't be the lowest in the cell. Where hops were searched, it then settled, step by step, into any lower minimum that it reaches with its electrons kept, either over less than 0.2 eV or, if that minimum is no hop away, by a way no higher than its lowest hop. Values are for the settled form unless they say otherwise. A vacancy lies at that O site of the perfect film which is left over when all O are matched to those by the least movement, so it can move while trapped electrons stay on some of the same metals. An ionised one often settles at another site, and its main level then includes that move. Annealing, which wasn't done, would let an ionised one find lower sites and the glass close up further about it, and so raise its levels. Where no other start held two electrons, some moved metals or an O by 1 to 3 Å to make room for them, and how fast such a form arises is unknown. A formation energy has the Fermi level at the conduction edge, counts O from ½O₂ and H from ½H₂ at rest, and has Kumagai and Oba's correction for a charge's images. A level (q/q′) is the Fermi level at which those charges tie. Levels are counted from the same method's conduction edge in the perfect cell, with its atoms at rest, so a negative one is in the gap and a positive one in the band. A site that has no such form, as one that traps nothing, has no value. A random sample of defects was repeated, across some tens of amorphous oxides of In or Sn with various other cations. From each method's conduction edge, 136 levels lay on average 0.53 eV higher in r²SCAN than in the RPA with G₀W₀'s edge, and 0.38 higher in HSE06 (20 and 14% of G₀W₀'s gap). DD-PBE0's and HISS's differed from the RPA's by 2 and 4% of it (root mean squares), though their gaps are 19 and 23% wider. None of those was a one-electron level, or that of a hydroxyl's own search. Shallow forms may ionise in a larger cell. Nothing that this method gives for defects in this film has been checked against measurements. Against six measured amorphous oxides with Sn or Mg, HSE06's gaps were on average 31% too narrow, and HISS's and DD-PBE0's 12 and 15% off (root mean squares). What follows is of the same method in oxides of In, Ga and Zn alone. We found no measured thermodynamic level or formation energy of this defect in an amorphous film, so those and their trends with composition are unchecked. In crystalline ZnO, each method makes the vacancy deep, with no stable +1 charge, as is observed. Its filled level's depth there was 32% (1.0 eV) less than its absorption peak's energy in HSE06, which misses our bar of 0.8 eV, and 9 to 11% less in DD-PBE0 and HISS. With no bar set, 53 neutral vacancies' filled levels in amorphous InGaZnO₄ were compared with the mean optical depths of states in two sorts of transistor, which were put down to vacancies only by comparison with DFT. On average HSE06's were 17 and 31% too shallow, DD-PBE0's 36 and 13% too deep, and HISS's within 15%. HSE06's gap of amorphous InGaZnO₄ is 21% under measured ones, and DD-PBE0's and HISS's are 8 to 9% over."], "members": [{"member": "cell 1, site 150 (InMgZn2)", "r²SCAN": 0.58, "DD-PBE0": 0.03, "HISS": 0.08, "HSE06, relaxed": 0.34}, {"member": "cell 1, site 90 (In2MgZn)", "r²SCAN": 0.6, "HSE06": 0.4, "DD-PBE0": 0.04, "HISS": 0.04, "HSE06, relaxed": 0.37}, {"member": "cell 2, site 137 (In3Zn)", "r²SCAN": 0.48, "HSE06": 0.39, "DD-PBE0": 0.06, "HSE06, relaxed": 0.35}, {"member": "cell 3, site 73 (In3Zn)", "r²SCAN": 1.1, "HSE06": 0.95, "DD-PBE0": 0.61, "HISS": 0.74}, {"member": "cell 3, site 80 (In3Zn)", "note": "Its trapped form is shallow in r²SCAN.", "r²SCAN": 0.77, "HSE06": 0.67, "HISS": 0.46, "HSE06, relaxed": 0.65}, {"member": "cell 4, site 116 (InZn4)", "note": "Its defect led to a lower form of the cell.", "DD-PBE0": -0.01}, {"member": "cell 4, site 130 (In3Mg)", "note": "Its defect led to a lower form of the cell. Its trapped form is shallow in r²SCAN.", "r²SCAN": 0.84, "HSE06": 0.67, "DD-PBE0": 0.34, "HISS": 0.49, "HSE06, relaxed": 0.61}, {"member": "cell 5, site 115 (In2Zn2)", "r²SCAN": 0.76, "HSE06": 0.62, "DD-PBE0": 0.28, "HISS": 0.42, "HSE06, relaxed": 0.56}, {"member": "cell 5, site 95 (In2MgZn)", "r²SCAN": 0.53, "HSE06": 0.34, "DD-PBE0": -0.01, "HISS": 0.03, "HSE06, relaxed": 0.31}, {"member": "cell 6, site 120 (In3Zn)", "r²SCAN": 0.77, "HSE06": 0.64, "HISS": 0.43, "HSE06, relaxed": 0.6}, {"member": "cell 6, site 144 (InMg2Zn)", "r²SCAN": 0.66, "HSE06": 0.45, "DD-PBE0": 0.1, "HISS": 0.2, "HSE06, relaxed": 0.43}]}, {"quantity": "the level (+2/0) from the conduction edge with both charges at the chosen site, before any settling elsewhere, in eV", "methods_and_checks": ["Plane-wave PAW DFT, in periodic amorphous cells of 52 to 72 metal atoms that a learned potential quenched and r²SCAN relaxed. r²SCAN found the structures, and the hybrids are single points there. DD-PBE0 has 1/ε∞ of exact exchange, and HISS is a double range-separated hybrid. \"HSE06, relaxed\" is no single point, but has each structure converged again in HSE06. At each charge DFT relaxed starting structures about the site, and for a full shell that stayed there a learned potential proposed more. The lowest form at the site was taken, which needn't be the lowest in the cell. Where hops were searched, it then settled, step by step, into any lower minimum that it reaches with its electrons kept, either over less than 0.2 eV or, if that minimum is no hop away, by a way no higher than its lowest hop. Values are for the settled form unless they say otherwise. A vacancy lies at that O site of the perfect film which is left over when all O are matched to those by the least movement, so it can move while trapped electrons stay on some of the same metals. An ionised one often settles at another site, and its main level then includes that move. Annealing, which wasn't done, would let an ionised one find lower sites and the glass close up further about it, and so raise its levels. Where no other start held two electrons, some moved metals or an O by 1 to 3 Å to make room for them, and how fast such a form arises is unknown. A formation energy has the Fermi level at the conduction edge, counts O from ½O₂ and H from ½H₂ at rest, and has Kumagai and Oba's correction for a charge's images. A level (q/q′) is the Fermi level at which those charges tie. Levels are counted from the same method's conduction edge in the perfect cell, with its atoms at rest, so a negative one is in the gap and a positive one in the band. A site that has no such form, as one that traps nothing, has no value. A random sample of defects was repeated, across some tens of amorphous oxides of In or Sn with various other cations. From each method's conduction edge, 136 levels lay on average 0.53 eV higher in r²SCAN than in the RPA with G₀W₀'s edge, and 0.38 higher in HSE06 (20 and 14% of G₀W₀'s gap). DD-PBE0's and HISS's differed from the RPA's by 2 and 4% of it (root mean squares), though their gaps are 19 and 23% wider. None of those was a one-electron level, or that of a hydroxyl's own search. Shallow forms may ionise in a larger cell. Nothing that this method gives for defects in this film has been checked against measurements. Against six measured amorphous oxides with Sn or Mg, HSE06's gaps were on average 31% too narrow, and HISS's and DD-PBE0's 12 and 15% off (root mean squares). What follows is of the same method in oxides of In, Ga and Zn alone. We found no measured thermodynamic level or formation energy of this defect in an amorphous film, so those and their trends with composition are unchecked. In crystalline ZnO, each method makes the vacancy deep, with no stable +1 charge, as is observed. Its filled level's depth there was 32% (1.0 eV) less than its absorption peak's energy in HSE06, which misses our bar of 0.8 eV, and 9 to 11% less in DD-PBE0 and HISS. With no bar set, 53 neutral vacancies' filled levels in amorphous InGaZnO₄ were compared with the mean optical depths of states in two sorts of transistor, which were put down to vacancies only by comparison with DFT. On average HSE06's were 17 and 31% too shallow, DD-PBE0's 36 and 13% too deep, and HISS's within 15%. HSE06's gap of amorphous InGaZnO₄ is 21% under measured ones, and DD-PBE0's and HISS's are 8 to 9% over."], "members": [{"member": "cell 1, site 150 (InMgZn2)", "HSE06": -0.58, "DD-PBE0": -0.94, "HISS": -0.95}, {"member": "cell 1, site 90 (In2MgZn)", "r²SCAN": -0.86, "HSE06": -1.13, "DD-PBE0": -1.49, "HISS": -1.56}, {"member": "cell 2, site 137 (In3Zn)", "r²SCAN": 0.7, "HSE06": 0.55, "DD-PBE0": 0.21, "HISS": 0.36, "HSE06, relaxed": 0.53}, {"member": "cell 3, site 73 (In3Zn)", "r²SCAN": -0.06, "HSE06": -0.23, "DD-PBE0": -0.58, "HISS": -0.52, "HSE06, relaxed": -0.26}, {"member": "cell 3, site 80 (In3Zn)", "note": "Its trapped form is shallow in r²SCAN.", "r²SCAN": 0.16, "HSE06": 0.02, "DD-PBE0": -0.31, "HISS": -0.21, "HSE06, relaxed": -0.01}, {"member": "cell 4, site 116 (InZn4)", "note": "Its defect led to a lower form of the cell.", "DD-PBE0": -0.01}, {"member": "cell 4, site 130 (In3Mg)", "note": "Its defect led to a lower form of the cell. Its trapped form is shallow in r²SCAN.", "r²SCAN": 0.35, "HSE06": 0.11, "DD-PBE0": -0.24, "HISS": -0.23, "HSE06, relaxed": 0.06}, {"member": "cell 5, site 115 (In2Zn2)", "r²SCAN": 0.17, "HSE06": 0.03, "DD-PBE0": -0.31, "HISS": -0.21, "HSE06, relaxed": 0.01}, {"member": "cell 5, site 95 (In2MgZn)", "r²SCAN": 0.53, "HSE06": 0.34, "DD-PBE0": -0.01, "HISS": 0.03, "HSE06, relaxed": 0.31}, {"member": "cell 6, site 120 (In3Zn)", "r²SCAN": 0.31, "HSE06": 0.26, "DD-PBE0": -0.08, "HISS": 0.14, "HSE06, relaxed": 0.21}, {"member": "cell 6, site 144 (InMg2Zn)", "HSE06": 0.1, "DD-PBE0": -0.25, "HISS": -0.13, "HSE06, relaxed": 0.08}]}, {"quantity": "the formation energy at charge +2, in eV", "methods_and_checks": ["Plane-wave PAW DFT, in periodic amorphous cells of 52 to 72 metal atoms that a learned potential quenched and r²SCAN relaxed. r²SCAN found the structures, and the hybrids are single points there. DD-PBE0 has 1/ε∞ of exact exchange, and HISS is a double range-separated hybrid. \"HSE06, relaxed\" is no single point, but has each structure converged again in HSE06. At each charge DFT relaxed starting structures about the site, and for a full shell that stayed there a learned potential proposed more. The lowest form at the site was taken, which needn't be the lowest in the cell. Where hops were searched, it then settled, step by step, into any lower minimum that it reaches with its electrons kept, either over less than 0.2 eV or, if that minimum is no hop away, by a way no higher than its lowest hop. Values are for the settled form unless they say otherwise. A vacancy lies at that O site of the perfect film which is left over when all O are matched to those by the least movement, so it can move while trapped electrons stay on some of the same metals. An ionised one often settles at another site, and its main level then includes that move. Annealing, which wasn't done, would let an ionised one find lower sites and the glass close up further about it, and so raise its levels. Where no other start held two electrons, some moved metals or an O by 1 to 3 Å to make room for them, and how fast such a form arises is unknown. A formation energy has the Fermi level at the conduction edge, counts O from ½O₂ and H from ½H₂ at rest, and has Kumagai and Oba's correction for a charge's images. A level (q/q′) is the Fermi level at which those charges tie. Levels are counted from the same method's conduction edge in the perfect cell, with its atoms at rest, so a negative one is in the gap and a positive one in the band. A site that has no such form, as one that traps nothing, has no value. A random sample of defects was repeated, across some tens of amorphous oxides of In or Sn with various other cations. From each method's conduction edge, 136 levels lay on average 0.53 eV higher in r²SCAN than in the RPA with G₀W₀'s edge, and 0.38 higher in HSE06 (20 and 14% of G₀W₀'s gap). DD-PBE0's and HISS's differed from the RPA's by 2 and 4% of it (root mean squares), though their gaps are 19 and 23% wider. None of those was a one-electron level, or that of a hydroxyl's own search. Shallow forms may ionise in a larger cell. Nothing that this method gives for defects in this film has been checked against measurements. Against six measured amorphous oxides with Sn or Mg, HSE06's gaps were on average 31% too narrow, and HISS's and DD-PBE0's 12 and 15% off (root mean squares). What follows is of the same method in oxides of In, Ga and Zn alone. We found no measured thermodynamic level or formation energy of this defect in an amorphous film, so those and their trends with composition are unchecked. In crystalline ZnO, each method makes the vacancy deep, with no stable +1 charge, as is observed. Its filled level's depth there was 32% (1.0 eV) less than its absorption peak's energy in HSE06, which misses our bar of 0.8 eV, and 9 to 11% less in DD-PBE0 and HISS. With no bar set, 53 neutral vacancies' filled levels in amorphous InGaZnO₄ were compared with the mean optical depths of states in two sorts of transistor, which were put down to vacancies only by comparison with DFT. On average HSE06's were 17 and 31% too shallow, DD-PBE0's 36 and 13% too deep, and HISS's within 15%. HSE06's gap of amorphous InGaZnO₄ is 21% under measured ones, and DD-PBE0's and HISS's are 8 to 9% over."], "members": [{"member": "cell 1, site 150 (InMgZn2)", "note": "Its own metals are In3Zn.", "r²SCAN": 1.7, "HSE06": 1.89, "DD-PBE0": 2.62, "HISS": 2.83}, {"member": "cell 1, site 90 (In2MgZn)", "note": "Its own metals are In3.", "r²SCAN": 2.19, "HSE06": 2.3, "DD-PBE0": 3.04, "HISS": 3.32, "HSE06, relaxed": 2.37}, {"member": "cell 2, site 137 (In3Zn)", "HSE06": 1.98, "DD-PBE0": 2.71, "HISS": 2.84, "HSE06, relaxed": 2.02}, {"member": "cell 2, site 157 (In3Mg)", "r²SCAN": 2.25, "HSE06": 2.22, "DD-PBE0": 2.95, "HISS": 3.11, "HSE06, relaxed": 2.29}, {"member": "cell 3, site 73 (In3Zn)", "r²SCAN": 4.24, "HSE06": 4.33, "DD-PBE0": 5.08, "HISS": 5.38, "HSE06, relaxed": 4.38}, {"member": "cell 3, site 80 (In3Zn)", "r²SCAN": 3.47, "HSE06": 3.51, "DD-PBE0": 4.25, "HISS": 4.51, "HSE06, relaxed": 3.55}, {"member": "cell 4, site 116 (InZn4)", "note": "Its defect led to a lower form of the cell.", "r²SCAN": 1.76, "HSE06": 1.77, "DD-PBE0": 2.5, "HISS": 2.59, "HSE06, relaxed": 1.94}, {"member": "cell 4, site 130 (In3Mg)", "note": "Its own metals are InMgZn2. Its defect led to a lower form of the cell."}, {"member": "cell 5, site 115 (In2Zn2)", "note": "Its own metals are In2MgZn.", "r²SCAN": 2.05, "HSE06": 2.12, "DD-PBE0": 2.85, "HISS": 3.01, "HSE06, relaxed": 2.2}, {"member": "cell 5, site 95 (In2MgZn)", "r²SCAN": 2.27, "HSE06": 2.39, "DD-PBE0": 3.14, "HISS": 3.43, "HSE06, relaxed": 2.45}, {"member": "cell 6, site 120 (In3Zn)", "r²SCAN": 2.32, "HSE06": 2.33, "DD-PBE0": 3.06, "HISS": 3.2, "HSE06, relaxed": 2.41}, {"member": "cell 6, site 144 (InMg2Zn)", "r²SCAN": 2.15, "HSE06": 2.3, "DD-PBE0": 3.04, "HISS": 3.22, "HSE06, relaxed": 2.35}]}, {"quantity": "the formation energy at charge 0, in eV", "methods_and_checks": ["Plane-wave PAW DFT, in periodic amorphous cells of 52 to 72 metal atoms that a learned potential quenched and r²SCAN relaxed. r²SCAN found the structures, and the hybrids are single points there. DD-PBE0 has 1/ε∞ of exact exchange, and HISS is a double range-separated hybrid. \"HSE06, relaxed\" is no single point, but has each structure converged again in HSE06. At each charge DFT relaxed starting structures about the site, and for a full shell that stayed there a learned potential proposed more. The lowest form at the site was taken, which needn't be the lowest in the cell. Where hops were searched, it then settled, step by step, into any lower minimum that it reaches with its electrons kept, either over less than 0.2 eV or, if that minimum is no hop away, by a way no higher than its lowest hop. Values are for the settled form unless they say otherwise. A vacancy lies at that O site of the perfect film which is left over when all O are matched to those by the least movement, so it can move while trapped electrons stay on some of the same metals. An ionised one often settles at another site, and its main level then includes that move. Annealing, which wasn't done, would let an ionised one find lower sites and the glass close up further about it, and so raise its levels. Where no other start held two electrons, some moved metals or an O by 1 to 3 Å to make room for them, and how fast such a form arises is unknown. A formation energy has the Fermi level at the conduction edge, counts O from ½O₂ and H from ½H₂ at rest, and has Kumagai and Oba's correction for a charge's images. A level (q/q′) is the Fermi level at which those charges tie. Levels are counted from the same method's conduction edge in the perfect cell, with its atoms at rest, so a negative one is in the gap and a positive one in the band. A site that has no such form, as one that traps nothing, has no value. A random sample of defects was repeated, across some tens of amorphous oxides of In or Sn with various other cations. From each method's conduction edge, 136 levels lay on average 0.53 eV higher in r²SCAN than in the RPA with G₀W₀'s edge, and 0.38 higher in HSE06 (20 and 14% of G₀W₀'s gap). DD-PBE0's and HISS's differed from the RPA's by 2 and 4% of it (root mean squares), though their gaps are 19 and 23% wider. None of those was a one-electron level, or that of a hydroxyl's own search. Shallow forms may ionise in a larger cell. Nothing that this method gives for defects in this film has been checked against measurements. Against six measured amorphous oxides with Sn or Mg, HSE06's gaps were on average 31% too narrow, and HISS's and DD-PBE0's 12 and 15% off (root mean squares). What follows is of the same method in oxides of In, Ga and Zn alone. We found no measured thermodynamic level or formation energy of this defect in an amorphous film, so those and their trends with composition are unchecked. In crystalline ZnO, each method makes the vacancy deep, with no stable +1 charge, as is observed. Its filled level's depth there was 32% (1.0 eV) less than its absorption peak's energy in HSE06, which misses our bar of 0.8 eV, and 9 to 11% less in DD-PBE0 and HISS. With no bar set, 53 neutral vacancies' filled levels in amorphous InGaZnO₄ were compared with the mean optical depths of states in two sorts of transistor, which were put down to vacancies only by comparison with DFT. On average HSE06's were 17 and 31% too shallow, DD-PBE0's 36 and 13% too deep, and HISS's within 15%. HSE06's gap of amorphous InGaZnO₄ is 21% under measured ones, and DD-PBE0's and HISS's are 8 to 9% over."], "members": [{"member": "cell 1, site 150 (InMgZn2)", "r²SCAN": 2.85, "DD-PBE0": 2.68, "HISS": 2.98, "HSE06, relaxed": 2.65}, {"member": "cell 1, site 90 (In2MgZn)", "r²SCAN": 3.2, "HSE06": 2.83, "DD-PBE0": 2.84, "HISS": 2.99, "HSE06, relaxed": 2.84}, {"member": "cell 2, site 137 (In3Zn)", "r²SCAN": 3.35, "HSE06": 3.08, "DD-PBE0": 3.13, "HISS": 3.56, "HSE06, relaxed": 3.08}, {"member": "cell 3, site 73 (In3Zn)", "r²SCAN": 4.11, "HSE06": 3.86, "DD-PBE0": 3.92, "HISS": 4.34, "HSE06, relaxed": 3.86}, {"member": "cell 3, site 80 (In3Zn)", "note": "Its trapped form is shallow in r²SCAN.", "r²SCAN": 3.79, "HSE06": 3.55, "DD-PBE0": 3.63, "HISS": 4.09, "HSE06, relaxed": 3.53}, {"member": "cell 4, site 116 (InZn4)", "note": "Its defect led to a lower form of the cell."}, {"member": "cell 4, site 130 (In3Mg)", "note": "Its defect led to a lower form of the cell. Its trapped form is shallow in r²SCAN.", "r²SCAN": 3.65, "HSE06": 3.29, "DD-PBE0": 3.34, "HISS": 3.64, "HSE06, relaxed": 3.29}, {"member": "cell 5, site 115 (In2Zn2)", "r²SCAN": 3.69, "HSE06": 3.49, "DD-PBE0": 3.53, "HISS": 3.87, "HSE06, relaxed": 3.48}, {"member": "cell 5, site 95 (In2MgZn)", "r²SCAN": 3.32, "HSE06": 3.08, "DD-PBE0": 3.12, "HISS": 3.5, "HSE06, relaxed": 3.06}, {"member": "cell 6, site 120 (In3Zn)", "r²SCAN": 3.87, "HSE06": 3.6, "DD-PBE0": 3.65, "HISS": 4.05, "HSE06, relaxed": 3.6}, {"member": "cell 6, site 144 (InMg2Zn)", "r²SCAN": 3.46, "HSE06": 3.2, "DD-PBE0": 3.24, "HISS": 3.62, "HSE06, relaxed": 3.2}]}, {"quantity": "the barrier of the lowest hop found at charge +2 (the vacancy moves), in eV", "methods_and_checks": ["Plane-wave PAW DFT, in periodic amorphous cells of 52 to 72 metal atoms that a learned potential quenched and r²SCAN relaxed. r²SCAN found the structures, and the hybrids are single points there. DD-PBE0 has 1/ε∞ of exact exchange, and HISS is a double range-separated hybrid. \"HSE06, relaxed\" is no single point, but has each structure converged again in HSE06. At each charge DFT relaxed starting structures about the site, and for a full shell that stayed there a learned potential proposed more. The lowest form at the site was taken, which needn't be the lowest in the cell. Where hops were searched, it then settled, step by step, into any lower minimum that it reaches with its electrons kept, either over less than 0.2 eV or, if that minimum is no hop away, by a way no higher than its lowest hop. Values are for the settled form unless they say otherwise. A vacancy lies at that O site of the perfect film which is left over when all O are matched to those by the least movement, so it can move while trapped electrons stay on some of the same metals. An ionised one often settles at another site, and its main level then includes that move. Annealing, which wasn't done, would let an ionised one find lower sites and the glass close up further about it, and so raise its levels. Where no other start held two electrons, some moved metals or an O by 1 to 3 Å to make room for them, and how fast such a form arises is unknown. A hop moves an O or H by over 1.5 Å to another site, or changes what an H is bonded to. It keeps any trapped electrons at every minimum and saddle on its way, and in r²SCAN has a barrier back of at least 0.15 eV. Its barrier is r²SCAN's highest saddle over the start, with no zero-point energy or correction for images. Where it has several, those within 0.1 eV of that one were tested too, and some lower ones, as where its prefactor is large. Its rate adds the waiting time over any of them that lengthens the wait by a quarter or more in some method. An untested one may still be the slowest. A rate is along that one way, and counts no time in any minimum but the start. A hop's end may fall further. A single hop may be undone, so these aren't the activation energies of diffusion. A hop is a site's lowest of its sort in r²SCAN, even where the defect would sooner ionise. A site has no value where none of that sort was converged, and may have none where its search suggests a lower one, so those that have one needn't be typical. Nor has it one in a method in which the hop is shallow, with a filled level at its start or a counted saddle over the conduction edge or within 0.3 eV of it. A random sample of defects was repeated, across some tens of amorphous oxides of In or Sn with various other cations. Against the RPA at the same structures, 227 barriers differed by 14% of their mean in r²SCAN, 8% in HSE06, 7% in DD-PBE0 and 18% in HISS (root mean squares). On average r²SCAN's were 7% lower, and HISS's 7% higher. The following tests are of the same methods in amorphous In–Ga–Zn oxides, and not in this film. Converged again in cells eight times as large, in r²SCAN at the lower cutoff, 61 barriers moved by 0.10 eV (root mean square; 12% of their mean), and most where the defect rearranges the film widely. Nine more had saddles whose filled level lay over r²SCAN's conduction edge or within 0.3 eV of it, and at least four of those ionised. Even with their electrons kept at the defect, the nine fell by 25% on average (17% in HSE06 at those structures), and two by over 75%. Nothing that this method gives for defects in this film has been checked against measurements. Against six measured amorphous oxides with Sn or Mg, HSE06's gaps were on average 31% too narrow, and HISS's and DD-PBE0's 12 and 15% off (root mean squares). What follows is of the same method in oxides of In, Ga and Zn alone. We found no measured barrier or rate that is known to be this defect's, so these values are unchecked. Models of films' anneals and transistors' drift that were built on like calculations have missed their tests against measurements."], "members": [{"member": "cell 1, site 150 (InMgZn2)", "note": "Its own metals are In3Zn.", "r²SCAN": 0.39, "DD-PBE0": 0.45, "HISS": 0.52}, {"member": "cell 1, site 90 (In2MgZn)", "note": "Its own metals are In3.", "HISS": 0.07}, {"member": "cell 2, site 137 (In3Zn)", "r²SCAN": 1.23, "HSE06": 1.29, "DD-PBE0": 1.3, "HISS": 1.44, "HSE06, relaxed": 1.32}, {"member": "cell 2, site 157 (In3Mg)", "r²SCAN": 0.76, "HSE06": 0.79, "DD-PBE0": 0.79, "HISS": 0.78, "HSE06, relaxed": 0.77}, {"member": "cell 3, site 73 (In3Zn)", "r²SCAN": 0.25, "HSE06": 0.36, "HISS": 0.54}, {"member": "cell 3, site 80 (In3Zn)", "r²SCAN": 0.36, "HSE06": 0.35, "DD-PBE0": 0.35, "HSE06, relaxed": 0.35}, {"member": "cell 4, site 116 (InZn4)", "note": "Its defect led to a lower form of the cell.", "r²SCAN": 0.95, "HSE06": 1.03, "DD-PBE0": 1.04, "HISS": 1.13, "HSE06, relaxed": 1.02}, {"member": "cell 4, site 130 (In3Mg)", "note": "Its own metals are InMgZn2. Its defect led to a lower form of the cell.", "r²SCAN": 0.87, "HSE06": 0.98, "DD-PBE0": 1.0, "HISS": 1.16, "HSE06, relaxed": 0.98}, {"member": "cell 5, site 115 (In2Zn2)", "note": "Its own metals are In2MgZn.", "r²SCAN": 0.95, "HSE06": 0.98, "DD-PBE0": 0.99, "HISS": 1.05, "HSE06, relaxed": 0.96}, {"member": "cell 5, site 95 (In2MgZn)", "r²SCAN": 0.6, "HSE06": 0.64, "DD-PBE0": 0.64, "HISS": 0.64, "HSE06, relaxed": 0.64}, {"member": "cell 6, site 120 (In3Zn)", "r²SCAN": 0.54, "DD-PBE0": 0.42, "HISS": 0.31, "HSE06, relaxed": 0.42}, {"member": "cell 6, site 144 (InMg2Zn)", "r²SCAN": 0.71, "HSE06": 0.68, "DD-PBE0": 0.68, "HISS": 0.68, "HSE06, relaxed": 0.71}]}, {"quantity": "the barrier of the lowest hop found at charge 0 (the vacancy moves), in eV", "methods_and_checks": ["Plane-wave PAW DFT, in periodic amorphous cells of 52 to 72 metal atoms that a learned potential quenched and r²SCAN relaxed. r²SCAN found the structures, and the hybrids are single points there. DD-PBE0 has 1/ε∞ of exact exchange, and HISS is a double range-separated hybrid. \"HSE06, relaxed\" is no single point, but has each structure converged again in HSE06. At each charge DFT relaxed starting structures about the site, and for a full shell that stayed there a learned potential proposed more. The lowest form at the site was taken, which needn't be the lowest in the cell. Where hops were searched, it then settled, step by step, into any lower minimum that it reaches with its electrons kept, either over less than 0.2 eV or, if that minimum is no hop away, by a way no higher than its lowest hop. Values are for the settled form unless they say otherwise. A vacancy lies at that O site of the perfect film which is left over when all O are matched to those by the least movement, so it can move while trapped electrons stay on some of the same metals. An ionised one often settles at another site, and its main level then includes that move. Annealing, which wasn't done, would let an ionised one find lower sites and the glass close up further about it, and so raise its levels. Where no other start held two electrons, some moved metals or an O by 1 to 3 Å to make room for them, and how fast such a form arises is unknown. A hop moves an O or H by over 1.5 Å to another site, or changes what an H is bonded to. It keeps any trapped electrons at every minimum and saddle on its way, and in r²SCAN has a barrier back of at least 0.15 eV. Its barrier is r²SCAN's highest saddle over the start, with no zero-point energy or correction for images. Where it has several, those within 0.1 eV of that one were tested too, and some lower ones, as where its prefactor is large. Its rate adds the waiting time over any of them that lengthens the wait by a quarter or more in some method. An untested one may still be the slowest. A rate is along that one way, and counts no time in any minimum but the start. A hop's end may fall further. A single hop may be undone, so these aren't the activation energies of diffusion. A hop is a site's lowest of its sort in r²SCAN, even where the defect would sooner ionise. A site has no value where none of that sort was converged, and may have none where its search suggests a lower one, so those that have one needn't be typical. Nor has it one in a method in which the hop is shallow, with a filled level at its start or a counted saddle over the conduction edge or within 0.3 eV of it. A random sample of defects was repeated, across some tens of amorphous oxides of In or Sn with various other cations. Against the RPA at the same structures, 227 barriers differed by 14% of their mean in r²SCAN, 8% in HSE06, 7% in DD-PBE0 and 18% in HISS (root mean squares). On average r²SCAN's were 7% lower, and HISS's 7% higher. The following tests are of the same methods in amorphous In–Ga–Zn oxides, and not in this film. Converged again in cells eight times as large, in r²SCAN at the lower cutoff, 61 barriers moved by 0.10 eV (root mean square; 12% of their mean), and most where the defect rearranges the film widely. Nine more had saddles whose filled level lay over r²SCAN's conduction edge or within 0.3 eV of it, and at least four of those ionised. Even with their electrons kept at the defect, the nine fell by 25% on average (17% in HSE06 at those structures), and two by over 75%. Nothing that this method gives for defects in this film has been checked against measurements. Against six measured amorphous oxides with Sn or Mg, HSE06's gaps were on average 31% too narrow, and HISS's and DD-PBE0's 12 and 15% off (root mean squares). What follows is of the same method in oxides of In, Ga and Zn alone. We found no measured barrier or rate that is known to be this defect's, so these values are unchecked. Models of films' anneals and transistors' drift that were built on like calculations have missed their tests against measurements."], "members": [{"member": "cell 1, site 150 (InMgZn2)", "note": "In r²SCAN it would probably ionise first.", "HSE06": 1.46, "DD-PBE0": 1.55, "HISS": 1.84, "HSE06, relaxed": 1.47}, {"member": "cell 2, site 137 (In3Zn)", "note": "In r²SCAN it would probably ionise first.", "DD-PBE0": 1.17}, {"member": "cell 3, site 73 (In3Zn)", "note": "In r²SCAN it would probably ionise first.", "r²SCAN": 1.8, "HSE06": 1.72, "DD-PBE0": 1.72, "HISS": 1.74, "HSE06, relaxed": 1.7}, {"member": "cell 3, site 80 (In3Zn)", "note": "In r²SCAN it would probably ionise first.", "DD-PBE0": 1.41}, {"member": "cell 5, site 115 (In2Zn2)", "note": "In r²SCAN it would probably ionise first.", "DD-PBE0": 1.17, "HISS": 1.45}], "agreement": {"margin": 0.05, "all methods": {"on_each_member's_sign": {"agree": 3, "disagree": 0}, "on_each_pair's_order": {"agree": 2, "disagree": 1}}, "HISS against DD-PBE0": {"on_each_member's_sign": {"agree": 3, "disagree": 0}, "on_each_pair's_order": {"agree": 2, "disagree": 1}, "mean_difference": 0.197, "mean_absolute_difference_as_percent_of_the_mean_size": 13.3, "mean_absolute_difference_in_changes_between_members_as_percent_of_their_mean_size": 49.1}, "HSE06 against DD-PBE0": {"on_each_member's_sign": {"agree": 2, "disagree": 0}, "on_each_pair's_order": {"agree": 1, "disagree": 0}, "mean_difference": -0.045, "mean_absolute_difference_as_percent_of_the_mean_size": 2.8, "mean_absolute_difference_in_changes_between_members_as_percent_of_their_mean_size": 52.9}, "HSE06, relaxed against DD-PBE0": {"on_each_member's_sign": {"agree": 2, "disagree": 0}, "on_each_pair's_order": {"agree": 1, "disagree": 0}, "mean_difference": -0.05, "mean_absolute_difference_as_percent_of_the_mean_size": 3.1, "mean_absolute_difference_in_changes_between_members_as_percent_of_their_mean_size": 35.3}}}]}